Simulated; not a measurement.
{"formula": "AgPt2S4", "space_group": "Fd-3m", "property": "band gap", "method": {"name": "HSE06, without phonons or spin–orbit coupling", "program": "dft", "known_error": "In our tests HSE06 closed several narrow gaps, of up to 0.3 eV, and an optical one of 0.75 eV. A zero can also be false where the real crystal has a lower symmetry."}, "notes": ["The calculation keeps the crystal's symmetry, so it could miss a gap that needs orbitals or charges to order, or atoms to pair."], "caution": "The crystal's structure or ground state is in some doubt; see the notes after the results.", "values": {"band_gap_eV": 0.0, "band_gap_with_spin_orbit_eV": null}, "structure": {"origin_choice": 2, "cell": {"a": 10.268}, "sites": [["Ag", "8a", 0.125, 0.125, 0.125], ["Pt", "16d", 0.5, 0.5, 0.5], ["S", "32e", 0.2655, 0.2655, 0.2655]], "relaxed_in": "r²SCAN", "starting_structure": "a calculated one from the Alexandria database"}, "ground_state": {"method": "r²SCAN", "program": "dft", "energy_above_hull_meV_per_atom": 57, "band_gap_eV": 0.0, "band_gap_with_spin_orbit_eV": 0.0, "magnetic_order": "none"}, "notes_on_the_results": {"notes": ["HSE06 with spin–orbit coupling wasn't run, since so plain a metal would have no gap with it either.", "The remaining notes are on the crystal's structure and ground state.", "The crystal lies 57 meV per atom above another structure of this formula, one built by analogy with a form of CuPt₂S₄, in space group P2/m."]}, "run_times": {"this_property": ["HSE06 single point with band energies (14 atoms, 4×4×4 k-mesh, bands at 1 k-point): 16 s on 16 vCPUs (AMD EPYC).", "HSE06 single point (14 atoms, 4×4×4 k-mesh): 21 s on 16 vCPUs (Intel Xeon).", "Together these used 9.9 vCPU-minutes."]}}